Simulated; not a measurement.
{"what": "The passage of one Sb atom through monolayer h-BN with a four-atom hole (one N and its three neighbours) whose 6 rim atoms each carry one H.", "series": ["Metals through monolayer h-BN with a four-atom hole (one N and its three neighbours) whose 6 rim atoms each carry one H (the metal changes)", "Sb through openings in monolayer h-BN (the opening changes)"], "method": "Plane-wave PAW DFT in our DFT code, with a smooth cutoff about 510 eV, Gaussian smearing of 0.01 eV, a dipole correction and a search for lower electronic states at each minimum and top. Structures, and every value that names no other method, are from r²SCAN+rVV10 on Γ alone, at its own lattice constant. The values of HSE06+rVV10, rev-vdW-DF2, RPBE are single points at those structures, and not their own minima or saddles. HSE06's rVV10 has our DFT code's own fitted damping. RPBE has no dispersion. The periodic cell is neutral, with one guest, and the sheet free-standing, with no substrate, metal film or field. Energies are static, with no zero-point or thermal terms, and with collinear spin and no spin–orbit coupling.", "search": "The learned potential PET-MAD-S 1.6 proposed the structures: it dropped the atom on up to ten spots of each face (or of one, where they're alike) and put it at 16 random places in the sheet, all within 3.1 Å of the defect's middle, and relaxed 3 ways through, of which 1 had its minima relaxed in DFT. The minima and tops given here were then relaxed in r²SCAN+rVV10, with every atom free and the cell fixed, the tops by a climbing elastic band. The atom was also dropped into the widest channel in r²SCAN+rVV10 itself. The path is the lowest over all those hops, which may be joined through copies by symmetry. Hops that looked far lower than the highest weren't climbed. No path was tried on which the atom stays behind in place of one of the sheet's, so a lower route may exist.", "lab_check": "The barriers are unchecked, as we found no measured one for a metal's passage through a known opening. Against related measurements, mostly on supported sheets or bulk crystals, r²SCAN+rVV10 missed two of our marks. Taking a top under the free atom's energy plus 0.3 eV as passable, it gave 4 of 5 reported outcomes (3 of them inferred with DFT's help), but not the only one that was blocked, Au at bilayer silica. For K on graphene it gave a binding 46% (0.46 eV) stronger, and a height just over 7% lower, than those on graphite, against marks of 25% and 7%. It met our marks on 6 bond lengths in graphene's holes (1.2% off on average; 4 are EXAFS fits of N-doped carbon powders) and on adatoms' sites and magnetism (5 of 6 right, but not Co's site).", "known_errors": "The search can miss a lower path or minimum. A second one, with other random starts and twice the effort, moved 5 of 58 random cases' barriers by over 0.1 eV: one down by 0.4 eV (53%), and four up by 8 to 14%. Another learned potential led DFT to a barrier over 0.1 eV lower in 2 of 27 (by 4 to 5%), and to such a deeper minimum in 1 of 28 (by 7% of its binding). Cells about twice as large moved 10 barriers by 0.05 eV on average (1.5% of their mean, but 45% of the smallest), and their binding energies by up to 7%, though the cases that depend most on the k-mesh weren't among them. In 4 cases VASP, on the same structures, differed by up to 0.02 eV in the barrier (at most 8%) and up to 0.13 eV in the binding energy (29% of that one).", "definitions": "A minimum counts if the guest has pulled none of the sheet's atoms from its place and lies within 3.9 Å of the defect's axis, or else only where no other was found. A landing is the lowest such one that an atom dropped from that side relaxed into, which can lie within the sheet, or at which the proposed paths stopped at over 0.5 Å from the middle on that side, if the way from there has the same top. A barrier is the path's top over that landing, so it leaves out the energy to get away again afterwards. The binding energy is the free atom's and the empty sheet's, less that of the deepest minimum that counts, which needn't lie on the path. A height is over the sheet's middle plane, as that lies about the atom. The solid metal is rhombohedral Sb.", "empty_sheet": {"cell": "B33N35H6", "unstrained_lattice_constant_A": 2.499, "faces_are_alike": true, "widest_straight_channel_radius_to_the_nuclei_A": 1.78, "buckling_A": 1.79, "cell_moment_muB": {"r²SCAN+rVV10": 0.0, "HSE06+rVV10": 0.0, "rev-vdW-DF2": 0.0, "RPBE": 0.0}, "highest_filled_and_lowest_empty_level_from_the_upper_vacuum_eV": {"r²SCAN+rVV10": [-5.99, -0.99], "HSE06+rVV10": [-6.55, -1.15]}, "about": "This is the lowest form that was found from starts near the plain cut. One whose atoms have hopped to other sites could be lower.", "largest_move_as_the_opening_relaxed_A": 1.51}, "free_atom_moment_muB": {"r²SCAN+rVV10": 3.0, "HSE06+rVV10": 3.0, "rev-vdW-DF2": 3.0, "RPBE": 3.0}, "outcome": "In r²SCAN+rVV10 the cell's moment is 3 μB at the upper landing and 1 at the top, so the barrier assumes that the spin changes freely on the way.", "energies": {"barrier_from_above_eV": {"r²SCAN+rVV10": 2.53, "HSE06+rVV10": 2.5, "rev-vdW-DF2": 2.21, "RPBE": 2.56}, "binding_energy_eV": {"r²SCAN+rVV10": 0.23, "HSE06+rVV10": 0.23, "rev-vdW-DF2": 0.24, "RPBE": -0.09}, "top_over_the_free_atom_eV": {"r²SCAN+rVV10": 2.31, "HSE06+rVV10": 2.27, "rev-vdW-DF2": 1.97, "RPBE": 2.66}, "deepest_minimum_over_the_solid_metal_eV": {"r²SCAN+rVV10": 2.56}, "top_over_the_solid_metal_eV": {"r²SCAN+rVV10": 5.1}, "deepest_minimum_over_an_adatom_on_the_perfect_sheet_eV": {"r²SCAN+rVV10": -0.07, "HSE06+rVV10": -0.06, "rev-vdW-DF2": -0.07, "RPBE": -0.02}, "top_over_an_adatom_on_the_perfect_sheet_eV": {"r²SCAN+rVV10": 2.47, "HSE06+rVV10": 2.44, "rev-vdW-DF2": 2.14, "RPBE": 2.54}}, "agreement": {"barrier_from_above": "The 4 functionals span 0.35 eV (14% of r²SCAN+rVV10's value), and agree on the sign.", "binding_energy": "The 4 functionals span 0.33 eV (143% of r²SCAN+rVV10's value), and differ in sign.", "top_over_the_free_atom": "The 4 functionals span 0.69 eV (30% of r²SCAN+rVV10's value), and agree on the sign."}, "rates": {"about": "log₁₀ of the passages a second of an atom at the upper landing, by Arrhenius's law with an assumed, and not calculated, attempt frequency of 10¹³ per second. It leaves out getting away on the far side, and the atom's leaving by easier ways.", "at_100_C": {"r²SCAN+rVV10": -21.2, "HSE06+rVV10": -20.8, "rev-vdW-DF2": -16.8, "RPBE": -21.6, "spread_in_decades": 4.7}, "at_400_C": {"r²SCAN+rVV10": -5.9, "HSE06+rVV10": -5.7, "rev-vdW-DF2": -3.5, "RPBE": -6.2, "spread_in_decades": 2.6}}, "landing_from_above": {"height_A": 3.36, "nearest_neighbours_A": {"H": [3.26, 3.27], "B": [3.67]}, "guest_hirshfeld_moment_muB": 2.78, "guest_bader_charge_e": 0.04, "largest_move_of_a_sheet_atom_A": 0.05, "cell_moment_muB": {"r²SCAN+rVV10": 3.0, "HSE06+rVV10": 3.0, "rev-vdW-DF2": 3.0, "RPBE": 3.0}, "highest_filled_and_lowest_empty_level_from_the_upper_vacuum_eV": {"r²SCAN+rVV10": [-5.89, -3.41], "HSE06+rVV10": [-6.22, -3.37]}}, "top_of_the_path": {"height_A": 0.14, "nearest_neighbours_A": {"H": [2.36], "N": [2.36]}, "guest_hirshfeld_moment_muB": 0.63, "guest_bader_charge_e": -0.02, "largest_move_of_a_sheet_atom_A": 1.42, "cell_moment_muB": {"r²SCAN+rVV10": 1.0, "HSE06+rVV10": 1.0, "rev-vdW-DF2": 1.0, "RPBE": 1.0}, "highest_filled_and_lowest_empty_level_from_the_upper_vacuum_eV": {"r²SCAN+rVV10": [-3.59, -2.14], "HSE06+rVV10": [-3.95, -2.0]}, "energy_of_bending_the_sheet_alone_eV": 1.5}, "path": {"about": "From above to below, in r²SCAN+rVV10. Energies count from the landing from above, and the images' include the smearing's entropy.", "steps": [{"minimum_eV": 0.0, "height_A": 3.36, "nearest_neighbours_A": {"H": [3.26, 3.27], "B": [3.67]}}, {"hop": "climbed", "top_eV": 0.68, "images_height_A": [3.36, 3.35, 3.27, 2.59, 2.48], "images_eV": [0.0, 0.02, 0.07, 0.68, 0.65], "images_cell_moment_muB": [3.0, 3.0, 3.0, 1.0, 1.0]}, {"minimum_eV": 0.65, "height_A": 2.48, "nearest_neighbours_A": {"N": [2.39]}}, {"hop": "climbed", "top_eV": 1.34, "images_height_A": [2.48, 3.37, 3.27, 2.42, 2.27], "images_eV": [0.65, 0.03, 0.05, 1.34, 1.21], "images_cell_moment_muB": [1.0, 3.0, 3.0, 1.0, 1.0], "its_dips_relaxed": [{"minimum_eV": 0.0, "height_A": 3.37, "nearest_neighbours_A": {"H": [3.28, 3.28], "B": [3.67]}}]}, {"minimum_eV": 1.21, "height_A": 2.27, "nearest_neighbours_A": {"N": [2.32]}}, {"hop": "climbed", "top_eV": 2.53, "images_height_A": [2.27, 2.93, 2.27, 2.05, 0.14, -2.66, -3.31, -2.27], "images_eV": [1.21, 0.67, 1.21, 1.52, 2.53, 0.43, 0.02, 1.21], "images_cell_moment_muB": [1.0, 1.0, 1.0, 1.0, 1.0, 3.0, 3.0, 1.0], "its_dips_relaxed": [{"minimum_eV": 0.0, "height_A": 3.37, "nearest_neighbours_A": {"H": [3.26, 3.27], "B": [3.67]}}, {"minimum_eV": 0.0, "height_A": -3.36, "nearest_neighbours_A": {"H": [3.25, 3.29], "B": [3.67]}}]}, {"minimum_eV": 1.21, "height_A": -2.27, "nearest_neighbours_A": {"N": [2.32]}}, {"hop": "a copy of another by symmetry", "top_eV": 1.34, "images_height_A": [-2.27, -2.42, -3.27, -3.37, -2.48], "images_eV": [1.21, 1.34, 0.05, 0.03, 0.65], "images_cell_moment_muB": [1.0, 1.0, 3.0, 3.0, 1.0], "its_dips_relaxed": [{"minimum_eV": 0.0, "height_A": -3.37, "nearest_neighbours_A": {"H": [3.28, 3.28], "B": [3.67]}}]}, {"minimum_eV": 0.65, "height_A": -2.48, "nearest_neighbours_A": {"N": [2.39]}}, {"hop": "a copy of another by symmetry", "top_eV": 0.68, "images_height_A": [-2.48, -2.59, -3.27, -3.35, -3.36], "images_eV": [0.65, 0.68, 0.07, 0.02, 0.0], "images_cell_moment_muB": [1.0, 1.0, 3.0, 3.0, 3.0]}, {"minimum_eV": 0.0, "height_A": -3.36, "nearest_neighbours_A": {"H": [3.26, 3.27], "B": [3.67]}}], "crosses_this_far_from_the_axis_A": 0.4}, "structures": {"about": "Cartesian positions in Å, from r²SCAN+rVV10, of the guest and of 24 of the sheet's atoms about its way.", "cell": [[14.996, 0.0, 0.0], [-7.498, 12.987, 0.0], [0.0, 0.0, 14.0]], "empty": ["B -2.49 2.89 -0.25", "N -1.26 2.27 -0.64", "B 1.25 -3.62 0.19", "N 1.32 -2.20 0.01", "N 2.57 -0.04 -0.01", "B 0.00 2.96 -0.64", "N 1.26 2.33 -0.90", "N 0.00 4.36 -0.31", "B 2.54 -1.47 0.00", "B 3.76 0.72 -0.18", "B 2.51 2.92 -0.52", "N -3.78 -2.18 0.30", "B -3.75 0.71 0.24", "N -2.59 -0.04 0.63", "N -3.72 2.15 -0.01", "B -1.27 -3.64 0.52", "B -2.57 -1.48 0.64", "N -1.39 -2.25 0.89", "H -0.58 -1.79 1.28", "H -1.76 0.47 0.88", "H -1.28 1.29 -0.89", "H 1.27 1.40 -1.28", "H 1.71 0.46 0.17", "H 0.46 -1.71 -0.17"], "landing_from_above": ["Sb 0.49 1.87 2.79", "B -2.49 2.89 -0.26", "N -1.26 2.28 -0.67", "B 1.25 -3.62 0.18", "N 1.32 -2.21 -0.01", "N 2.56 -0.04 -0.06", "B 0.00 2.97 -0.67", "N 1.26 2.34 -0.94", "N 0.00 4.36 -0.31", "B 2.54 -1.47 -0.03", "B 3.76 0.72 -0.21", "B 2.51 2.93 -0.53", "N -3.77 -2.18 0.32", "B -3.75 0.71 0.23", "N -2.59 -0.04 0.62", "N -3.72 2.15 -0.01", "B -1.27 -3.64 0.52", "B -2.56 -1.48 0.63", "N -1.38 -2.25 0.89", "H -0.57 -1.79 1.27", "H -1.75 0.47 0.87", "H -1.29 1.30 -0.92", "H 1.27 1.41 -1.33", "H 1.70 0.45 0.11", "H 0.46 -1.71 -0.19"], "top_of_the_path": ["Sb -0.37 0.15 0.20", "B -2.49 2.94 -0.58", "N -1.32 2.44 -1.26", "B 1.31 -3.64 0.68", "N 1.50 -2.25 0.97", "N 2.65 -0.03 0.46", "B 0.00 3.03 -1.02", "N 1.28 2.36 -1.15", "N 0.01 4.38 -0.55", "B 2.63 -1.47 0.54", "B 3.77 0.72 -0.05", "B 2.51 2.91 -0.62", "N -3.78 -2.20 0.21", "B -3.75 0.72 0.10", "N -2.65 -0.05 0.78", "N -3.68 2.13 -0.23", "B -1.32 -3.68 0.79", "B -2.66 -1.55 0.80", "N -1.59 -2.36 1.32", "H -0.87 -1.86 1.83", "H -2.38 0.40 1.65", "H -1.34 1.50 -1.64", "H 1.29 1.40 -1.48", "H 1.91 0.50 0.90", "H 0.70 -1.67 1.23"]}, "run_times": ["relaxation with r²SCAN+rVV10 in our DFT code (2 atoms): 4 s on 8 vCPUs (AMD EPYC).", "starting structures, relaxed by the learned potential PET-MAD-S 1.6 (74 atoms): 88 s on 4 vCPUs (AMD EPYC).", "r²SCAN+rVV10 relaxations in our DFT code, with searches for lower electronic states, 21 runs (74 to 75 atoms): 35 to 333 s each on 16 vCPUs (AMD EPYC, Intel Xeon).", "a search for resting places and paths, by the learned potential PET-MAD-S 1.6 (75 atoms): 376 s on 8 vCPUs (Intel Xeon).", "r²SCAN+rVV10 climbing elastic band in our DFT code, with a search for lower electronic states at its top, 3 runs (75 atoms): 692 to 3,594 s each on 16 vCPUs (AMD EPYC, Intel Xeon).", "single points in our DFT code, with searches for lower electronic states, by r²SCAN+rVV10, rev-vdW-DF2, RPBE, 4 runs (1 to 75 atoms): 43 to 261 s each on 16 vCPUs (AMD EPYC, Intel Xeon).", "HSE06+rVV10 single point in our DFT code, started from r²SCAN+rVV10's, with searches for lower electronic states, 3 runs (1 to 75 atoms): 23 to 34 s each on one H100.", "single points in our DFT code, with searches for lower electronic states, by r²SCAN+rVV10 (74 atoms): 40 s on 16 vCPUs (AMD EPYC).", "HSE06+rVV10 single point in our DFT code, started from r²SCAN+rVV10's, with searches for lower electronic states (74 atoms): 24 s on one H200.", "r²SCAN+rVV10 relaxation of the solid metal in our DFT code (2 atoms): 12 s on 8 vCPUs (AMD EPYC)."]}